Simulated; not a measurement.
{"formula": "NbMnGe", "space_group": "P-62m", "property": "surface energy and work function", "of": {"face": "(1 1 -2 1)", "terminations": ["MnGe, with Nb at 0.42 Å beneath it as cut", "2 Ge, with 2 Nb at 0.22 Å beneath it as cut"]}, "method": {"name": "r²SCAN on a slab", "program": "dft", "known_error": "In our r²SCAN tests on four faces of Fe and Ni, work functions were 0.25 to 1.0 eV too low, and Fe's mean surface energy matched measurement; other magnets' are untested."}, "notes": ["The slab was started in the crystal's magnetic order, and no other was tried at the face.", "The surface stress is rough: in our test on one face of a metal, it went from 0.8 to 1.9 N/m with the mesh and the thickness.", "The moments are sizes, for each element's outermost atoms, however deep those lie. Each is within a sphere whose radius is about 0.4 of its atom's shortest bond, so a change in that bond at the face changes the value by that alone.", "The slab's two sides differ, so its energy and stress are their means, and any pair of numbers is in the order of the terminations.", "The slab is bare and stoichiometric. A learned potential (PET-OMat) chose its cut and starting positions, from which r²SCAN relaxed it, with its middle held. A reconstruction may have been missed, and no other thickness was tried.", "The remaining notes are on the crystal's structure and ground state.", "A non-collinear magnetic order, of which none was calculated, may be lower.", "r²SCAN can give a metal moments that are too large, or that the real one lacks, and can choose the wrong order.", "r²SCAN's large moments on Mn made several metals' volumes over 5% too large in our tests."], "caution": "The crystal's structure or ground state is in some doubt; see the notes after the results.", "values": {"mean_surface_energy_J_per_m2": 1.82, "work_function_eV": [4.36, 4.49], "mean_tensile_surface_stress_averaged_over_directions_N_per_m": 1.6, "outer_atoms_move_out_from_slab_middle_A": [{"Mn": -0.12, "Ge": 0.22}, {"Ge": 0.05}], "moment_within_spheres_of_topmost_atoms_μB": [{"Mn": 3.56}, {"Mn": 3.55}], "their_moment_within_spheres_in_the_crystal_μB": [{"Mn": 3.26}, {"Mn": 3.28}]}, "structure": {"cell": {"a": 6.649, "c": 3.618}, "sites": [["Nb", "3f", 0.4113, 0, 0], ["Mn", "3g", 0.7486, 0, 0.5], ["Ge", "1a", 0, 0, 0], ["Ge", "2d", "1/3", "2/3", 0.5]], "relaxed_in": "r²SCAN", "starting_structure": "a measured one from the Crystallography Open Database", "slab": {"atoms": 90, "thickness_A": 12.2, "surface_cell": {"a": 9.82, "b": 11.53, "gamma": 90.0}}}, "ground_state": {"method": "r²SCAN", "program": "dft", "energy_above_hull_meV_per_atom": 0, "magnetic_order": "antiferromagnetic"}, "notes_on_the_results": {"notes": ["The cut breaks 15.9 Nb–Mn (2.87 to 3.02 Å), 12.4 Nb–Ge (2.70 to 2.74 Å), 8.8 Mn–Ge (2.46 to 2.53 Å), 7.1 Nb–Nb (3.45 to 3.48 Å) and 3.5 Mn–Mn (2.89 Å) bonds per nm², for the two new faces together.", "The remaining notes are on the crystal's structure and ground state.", "In its magnetic order, a distortion shifts atoms by up to 0.02 Å, which is averaged out in the structure that is given."]}, "run_times": {"this_property": ["The learned potential PET-OMat, first guess at the structure, which DFT may not use (18 atoms): 11 s on 4 vCPUs (Intel Xeon).", "The learned potential PET-OMat, screening and relaxations of candidate slabs, 3 runs (at most 96 atoms): from 47 s (1 face) to 3.0 min (8 faces) on 16 vCPUs, summing to 4.7 min.", "r²SCAN relaxation in a fixed cell (90 atoms, 16 k-points, spin-polarised, cell with vacuum, 6 steps): 15 s on one H100 GPU.", "r²SCAN relaxation in a fixed cell, 3 runs (spin-polarised, cell with vacuum): from 2.5 min (18 atoms, 60 k-points, 5 steps) to 5.3 min (54 atoms, 24 k-points, 6 steps) on 16 vCPUs (AMD EPYC), summing to 11 min.", "r²SCAN single point (90 atoms, 30 k-points, spin-polarised, cell with vacuum): 11 s on one H100 GPU.", "r²SCAN single point (18 atoms, 810 k-points, spin-polarised): 5.4 min on 4 vCPUs (Intel Xeon 6975P-C).", "r²SCAN single point, 6 runs (spin-polarised): from 70 s (18 atoms, 810 k-points) to 5.8 min (54 atoms, 45 k-points, cell with vacuum) on 16 vCPUs (AMD EPYC), summing to 16 min.", "Together these used 8.8 vCPU-hours and 26 s of an H100.", "These runs were for 4 cuts of its faces together."]}}